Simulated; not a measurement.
{"formula": "V3Mo7", "space_group": "C2/m", "property": "Bader charges", "method": {"name": "r²SCAN, with Bader's analysis of the density", "program": "our DFT code", "known_error": "In our tests on over 100 crystals, our DFT code's and VASP's mean charges of an element differed by 0.01 e in the median, and by about 0.3 e at most, in perchlorates, where our DFT code's match a calculation with all the electrons."}, "notes": ["Sites are numbered by element in the order of the structure's list, and are given only where an element's atoms differ by 0.05 e or more.", "A Bader charge is not an oxidation state: in a salt it's usually smaller, and in an alloy it also counts how the atoms share the space.", "Our own script averages the atoms' charges, and gives any maximum of the density on a bond between two like atoms of a non-metal or metalloid to those atoms.", "Electrons between the atoms, as in an electride, count as an atom's unless the density has a maximum there."], "structure": {"cell": {"a": 13.147, "b": 4.382, "c": 5.362, "beta": 105.79}, "sites": [["V", "2a", 0, 0, 0], ["V", "4i", 0.1996, 0, 0.8047], ["Mo", "2c", 0, 0, 0.5], ["Mo", "4i", 0.1999, 0, 0.2971], ["Mo", "4i", 0.3989, 0, 0.0988], ["Mo", "4i", 0.399, 0, 0.6011]], "relaxed_in": "r²SCAN", "starting_structure": "a calculated one from the Alexandria database"}, "values": {"mean_charges_e": {"V": 0.71, "Mo": -0.31}, "charges_of_unlike_sites_e": {"Mo1": -0.31, "Mo2": -0.38, "Mo3": -0.39, "Mo4": -0.15}, "mean_basin_volumes_Å3": {"V": 10.7, "Mo": 16.6}}, "ground_state": {"method": "r²SCAN", "program": "our DFT code", "energy_above_hull_meV_per_atom": 7, "magnetic_order": "none"}, "run_times": {"this_property": ["Our DFT code, r²SCAN single point with Bader charges (10 atoms, 588 k-points): 26 s on 16 vCPUs (AMD EPYC)."]}}